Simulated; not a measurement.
{"formula": "Y4ZnS3", "space_group": "I4/mmm", "property": "Bader charges", "method": {"name": "r²SCAN, with Bader's analysis of the density", "program": "our DFT code", "known_error": "In our tests on over 100 crystals, our DFT code's and VASP's mean charges of an element differed by 0.01 e in the median, and by about 0.3 e at most, in perchlorates, where our DFT code's match a calculation with all the electrons."}, "notes": ["Sites are numbered by element in the order of the structure's list, and are given only where an element's atoms differ by 0.05 e or more.", "A Bader charge is not an oxidation state: in a salt it's usually smaller, and in an alloy it also counts how the atoms share the space.", "Our own script averages the atoms' charges, and gives any maximum of the density on a bond between two like atoms of a non-metal or metalloid to those atoms.", "Electrons between the atoms, as in an electride, count as an atom's unless the density has a maximum there."], "values": {"mean_charges_e": {"Y": 1.7, "Zn": -1.87, "S": -1.64}, "charges_of_unlike_sites_e": {"Y1": 1.64, "Y2": 1.76}, "mean_basin_volumes_Å3": {"Y": 15.9, "Zn": 30.6, "S": 27.5}}, "structure": {"cell": {"a": 5.617, "c": 11.207}, "sites": [["Y", "4c", 0, 0.5, 0], ["Y", "4e", 0, 0, 0.2531], ["Zn", "2a", 0, 0, 0], ["S", "2b", 0, 0, 0.5], ["S", "4d", 0, 0.5, 0.25]], "relaxed_in": "r²SCAN", "starting_structure": "a calculated one from the Alexandria database"}, "ground_state": {"method": "r²SCAN", "program": "our DFT code", "energy_above_hull_meV_per_atom": 11, "magnetic_order": "none"}, "run_times": {"this_property": ["Our DFT code, r²SCAN single point with Bader charges (8 atoms, 600 k-points): 16 s on 4 vCPUs (AMD EPYC)."]}}